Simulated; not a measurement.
{"formula": "Y2Pt3In5", "space_group": "Cmc2_1", "property": "electric field gradients and quadrupole couplings", "method": {"name": "r²SCAN", "program": "dft", "known_error": "These runs use's own PAW data, which differ from the ground state's."}, "notes": ["The gradients are for atoms at rest. Vzz is the tensor's principal value of largest size. A coupling is the size of eQVzz/h, for the isotope's tabulated quadrupole moment Q (Stone, IAEA, INDC(NDS)-0833, 2021). A site's number counts its element's sites in the structure's order.", "Spin–orbit coupling is left out, which can move the gradients at and beside Pt and In. In our tests it moved some heavy elements' by next to nothing, and Bi's in Bi₂Se₃ by over half."], "caution": "Some of these results are doubtful; see the notes after them.", "structure": {"cell": {"a": 4.454, "b": 26.557, "c": 7.274}, "sites": [["Y", "4a", 0, 0.0223, 0], ["Y", "4a", 0, 0.325, 0.0817], ["Pt", "4a", 0, 0.1093, 0.7595], ["Pt", "4a", 0, 0.2722, 0.5868], ["Pt", "4a", 0, 0.455, 0.7814], ["In", "4a", 0, 0.0985, 0.3746], ["In", "4a", 0, 0.2078, 0.291], ["In", "4a", 0, 0.2067, 0.8791], ["In", "4a", 0, 0.3765, 0.5237], ["In", "4a", 0, 0.4474, 0.1676]], "relaxed_in": "r²SCAN", "starting_structure": "a calculated one from the Alexandria database"}, "values": {"sites": {"Y1": {"Vzz_1e21_V_per_m2": 3.77, "asymmetry": 0.54}, "Y2": {"Vzz_1e21_V_per_m2": 7.36, "asymmetry": 0.35}, "Pt1": {"Vzz_1e21_V_per_m2": 19.7, "asymmetry": 0.2, "Vzz_axis": "at 90° to its shortest bond (to In)"}, "Pt2": {"Vzz_1e21_V_per_m2": 5.85, "asymmetry": 0.94, "Vzz_axis": "at 60° to its shortest bond (to In)"}, "Pt3": {"Vzz_1e21_V_per_m2": 8.92, "asymmetry": 0.37, "Vzz_axis": "along c (towards a neighbouring In)"}, "In1": {"Vzz_1e21_V_per_m2": 14.3, "asymmetry": 0.44, "isotope": "115In", "quadrupole_coupling_size_MHz": 266, "highest_NQR_line_MHz": 43.6}, "In2": {"Vzz_1e21_V_per_m2": 6.83, "asymmetry": 0.14, "isotope": "115In", "quadrupole_coupling_size_MHz": 127, "highest_NQR_line_MHz": 21.2}, "In3": {"Vzz_1e21_V_per_m2": -5.6, "asymmetry": 0.8, "isotope": "115In", "quadrupole_coupling_size_MHz": 104, "highest_NQR_line_MHz": 16.5}, "In4": {"Vzz_1e21_V_per_m2": -12.2, "asymmetry": 0.28, "isotope": "115In", "quadrupole_coupling_size_MHz": 227, "highest_NQR_line_MHz": 37.6}, "In5": {"Vzz_1e21_V_per_m2": 8.3, "asymmetry": 0.42, "isotope": "115In", "quadrupole_coupling_size_MHz": 155, "highest_NQR_line_MHz": 25.5}}}, "ground_state": {"method": "r²SCAN", "program": "dft", "energy_above_hull_meV_per_atom": 17, "magnetic_order": "none"}, "notes_on_the_results": {"notes": ["By Löwdin's projections in the DFT code, Pt1's d orbitals hold 9.07 electrons, and dxy + dx²−y² − (dxz + dyz)/2 − dz² is −0.02, with z along the axis of Vzz; Pt2's d orbitals hold 9.08 electrons, and dxy + dx²−y² − (dxz + dyz)/2 − dz² is 0.00, with z along the axis of Vzz; Pt3's d orbitals hold 9.07 electrons, and dxy + dx²−y² − (dxz + dyz)/2 − dz² is 0.00, with z along the axis of Vzz. These counts move charge from anions to cations, so they compare only between sites with like neighbours, and to about 0.03 electron. A positive imbalance makes Vzz more positive, but uneven p orbitals, which aren't counted, often outweigh it.", "The gradient at Pt1, Pt2 and Pt3 is what is left of large parts that cancel.", "At Y1, Y2, In1, In2, In3, In4 and In5, a coarser mesh of k-points may change the gradient by up to a quarter, or by 0.04 × 10²¹ V/m² where it is small.", "We haven't compared a gradient at Pt1, Pt2 and Pt3 with measurement, so the known error doesn't cover it.", "Where the asymmetry is near 1, Vzz's sign and axis say little."]}, "run_times": {"this_property": ["r²SCAN single point with electric field gradients (20 atoms, 450 k-points): 3.8 min on 4 vCPUs (Intel Xeon).", "r²SCAN single point with electric field gradients on a coarser k-mesh as a check (20 atoms, 288 k-points): 3.2 min on 4 vCPUs (Intel Xeon).", "r²SCAN single point (20 atoms, 288 k-points): 90 s on 16 vCPUs (Intel Xeon).", "Together these used 52 vCPU-minutes."]}}